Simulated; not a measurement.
{"formula": "TiNbAl6", "space_group": "P4/mmm", "property": "optical response and colour of a metal", "method": {"name": "r²SCAN", "program": "dft", "known_error": "In our tests on 21 metals, its reflectance near 633 nm missed the measured one by 4 percentage points in the median, but by 19 to 28 in copper, TiN and AuAl₂, and in an earlier test by 38 in VN."}, "notes": ["The spectrum is that of independent particles, without local fields or spin–orbit coupling. The free electrons' damping isn't calculated, but taken as 0.1 eV. The transitions between bands are smeared by 0.1 eV, and their lifetimes, which would smooth peaks and dips, are left out.", "A reflectance is a flat surface's at normal incidence, and the colour is that of its mirror reflection in daylight. They and ε are means over polarisations. The film is free-standing and has that mean ε, and the sunlight is AM1.5G. The sphere is far smaller than the wavelength, and a value for a range is a mean over photon energy. The dip is the lowest clear local minimum from 390 to 750 nm, and its place is only rough.", "The lowest plasmon is taken as the first energy at which ε₁ rises through zero with an ε₂ under 2, or under 5 if that zero is sharp. The strongest peak of energy loss can lie far higher. Over 8 eV ε₁ often grazes zero, so the plasmon can be many eV wide, and another zero could have counted. Its energy hasn't been tested against measurement."], "values": {"unscreened_plasma_energy_of_free_electrons_eV": 2.78, "least_unscreened_plasma_energy_over_polarisations_eV": 2.48, "polarisation_of_plasmon_and_onset": "across c", "lowest_plasmon_eV": 17.04, "interband_onset_eV": null, "reflectance_percent": {"450 nm": 57, "550 nm": 53, "633 nm": 50, "650 nm": 50}, "permittivity_at_633_nm": {"ε1": 14, "ε2": 23}, "dip_in_reflectance": {"wavelength_nm": 410, "reflectance_percent": 52}, "interband_ε2": {"0.5 eV": 34, "0.75 eV": 24, "1 eV": 16, "1.25 eV": 14, "1.5 eV": 22, "2 eV": 23, "3 eV": 21, "5 eV": 19}, "colour_CIELAB": {"L*": 78, "a*": -2, "b*": -3, "C*": 4}, "sunlight_absorbed_by_an_opaque_piece_percent": 48, "daylight_through_a_10_nm_film_percent": 17, "width_of_hyperbolic_range_eV": 0.0, "absorption_of_a_small_sphere_in_water_um2_per_um3": {"400 to 700 nm": 8.1, "700 to 1350 nm": 3.4}, "mean_interband_ε2_from_800_to_2500_nm": 20}, "structure": {"cell": {"a": 3.825, "c": 8.592}, "sites": [["Ti", "1a", 0, 0, 0], ["Nb", "1d", 0.5, 0.5, 0.5], ["Al", "1b", 0, 0, 0.5], ["Al", "1c", 0.5, 0.5, 0], ["Al", "4i", 0, 0.5, 0.2483]], "relaxed_in": "r²SCAN", "starting_structure": "a guess, made by putting other elements into another crystal's structure, and relaxing or resizing it with learned potentials"}, "ground_state": {"method": "r²SCAN", "program": "dft", "energy_above_hull_meV_per_atom": 7, "magnetic_order": "none"}, "notes_on_the_results": {"notes": ["The free electrons' plasma energy is 2.78 eV (2.9 across c and 2.5 along c). The plasmon is given for light polarised across c, where the crystal conducts best. That polarisation's ε₁ first rises through zero at 0.52 eV, but with an ε₂ of 36 that is too damped to count as a plasmon. The lowest zero that is sharp, or has little loss, is the plasmon at 17.04 eV.", "Up to 8 eV, the mean ε₂ of the transitions between bands has a local peak of 29 at 2.6 eV. For light polarised across c, the ε₂ of the transitions between bands is already over 1 at 0.3 eV, the lowest energy that is looked at, so no onset is given. A clear window, in which it stays under 1 just above the plasmon, is looked for only where the plasmon lies under 5 eV.", "At 633 nm, by axis, ε is 15 + 16i across c and 13 + 38i along c. Depending on the polarisation, it reflects 45% across c and 60% along c, a contrast of 15 points.", "The absorption of a small sphere of it in water has no strong, clear peak between 0.5 and 5 eV, but rises to 28 μm² per μm³ by 5 eV. The sphere's plasmon needs ε₁ near −3.5 and a small ε₂.", "From 3.86 eV to 5.16 eV, ε₁ is negative for one polarisation and positive for another, and that is the widest of several such stretches. But to count as hyperbolic it has to be larger in size than ε₂ in both, and no such range is 0.05 eV wide. Within that stretch it comes nearest at 4.92 eV, where ε is −3.1 + 18i across c and 2.8 + 17i along c."]}, "run_times": {"this_property": ["r²SCAN single point with independent-particle optics (8 atoms, 486 k-points, 71 bands, k·p interpolation between the k-points): 42 s on 4 vCPUs (AMD EPYC)."]}}